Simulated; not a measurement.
{"formula": "Li2VO2(PO4)", "space_group": "Pna2_1", "property": "Bader charges", "method": {"name": "r²SCAN, with Bader's analysis of the density", "program": "our DFT code", "known_error": "In our tests on over 100 crystals, our DFT code's and VASP's mean charges of an element differed by 0.01 e in the median, and by about 0.3 e at most, in perchlorates, where our DFT code's match a calculation with all the electrons."}, "notes": ["Sites are numbered by element in the order of the structure's list, and are given only where an element's atoms differ by 0.05 e or more.", "A Bader charge is not an oxidation state: in a salt it's usually smaller, and in an alloy it also counts how the atoms share the space.", "Our own script averages the atoms' charges, and gives any maximum of the density on a bond between two like atoms of a non-metal or metalloid to those atoms.", "The remaining notes are on the crystal's structure and ground state.", "In a chromate or an alkali metal's vanadate, the gap in r²SCAN can be too wide, as four were by 15 to 23% in our tests."], "structure": {"cell": {"a": 10.295, "b": 4.63, "c": 8.52}, "sites": [["Li", "4a", 0.0885, 0.0262, 0], ["Li", "4a", 0.1317, 0.5343, 0.2976], ["V", "4a", 0.1094, 0.481, 0.6792], ["P", "4a", 0.2181, 0.0827, 0.4809], ["O", "4a", 0.0121, 0.2992, 0.1501], ["O", "4a", 0.0489, 0.2564, 0.8064], ["O", "4a", 0.0817, 0.232, 0.4894], ["O", "4a", 0.2125, 0.7361, 0.1182], ["O", "4a", 0.215, 0.757, 0.49], ["O", "4a", 0.221, 0.6876, 0.8236]], "relaxed_in": "r²SCAN", "starting_structure": "a calculated one from the Materials Project"}, "values": {"mean_charges_e": {"Li": 0.91, "V": 2.28, "P": 3.86, "O": -1.33}, "charges_of_unlike_sites_e": {"O1": -0.94, "O2": -0.93, "O3": -1.48, "O4": -1.56, "O5": -1.57, "O6": -1.48}, "mean_basin_volumes_Å3": {"Li": 3.1, "V": 6.7, "P": 2.8, "O": 14.3}}, "ground_state": {"method": "r²SCAN", "program": "our DFT code", "energy_above_hull_meV_per_atom": 4, "magnetic_order": "none"}, "run_times": {"this_property": ["Our DFT code, r²SCAN single point with Bader charges (40 atoms, 96 k-points): 32 s on 16 vCPUs (AMD EPYC)."]}}